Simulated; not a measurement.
{"material": "amorphous SiO₂/largely crystalline HfO₂ with an oxide layer of 75% Pm and 25% Sn", "family": "dipole layers between amorphous silica and largely crystalline hafnia", "design": {"dopant": "Sn", "codopant": "Pm", "share": 75}, "added_cations_1e14_per_cm2": {"Pm": 5.44, "Sn": 1.81}, "method": "Learned potentials made this structure. NEP89 quenched the two films, and PET-MAD relaxed them, and then, with every mass set to 25 u, melted the middle of the stack at 5000 K, held it at 3200 K for 4.5 ps, cooled it to 1400 K in 9 ps and then to 100 K, and relaxed it. r²SCAN in our DFT code at 500 eV (PAW, Γ point, dipole correction) then relaxed it for up to 12 steps, towards 0.12 eV/Å. Atoms tagged 0 stayed where the potentials put them, and those tagged 2 moved as one body. The undoped stacks' and crystalline oxides' values were calculated beforehand in our DFT code, with the same PAW files. A threshold shift is the vacuum step of a blank, which is the same stack with a layer of HfO₂, less this stack's. The learned potential is poor for open 4f shells, so it melted La in place of Pm, and only the DFT relaxation tells the two apart. There Pm is trivalent, with its 4f electrons held in the core, so their levels are left out of the gap.", "check_against_measurements": "This method missed its check: for six elements, differences between mean shifts were 0.32 V off, where 0.25 was allowed and predicting no change gives 0.44. That supports a large change's direction, and not its size. The other quantities are unchecked. No measured shift was compared for Pm. No measured shift was compared for Sn.", "limits": "There is no silicon channel, gate metal or fixed charge, and the layer was put at the interface by hand. The potentials have no explicit long-range electrostatics. PET-MAD's energies favour large dipoles more than r²SCAN's do, so it probably exaggerates differences between layers. The slab's free faces can set its gap. The melt's height is fixed by an assumed volume for each oxide, which the added thickness mostly repeats.", "note": "This is one small glass. Its step scatters from glass to glass by 0.6 to 1.2 V, depending on the layer, so only the mean of many is a prediction. A state's shares are as our DFT code divides it among the atoms, and another division would give other shares.", "caution": "Some of these results are doubtful; see the notes after them.", "zero_of_the_shifts": "The blank only adds HfO₂ to HfO₂, which should shift nothing, yet its vacuum step lies 0.26 ± 0.05 V from that of the stack with no layer, for an unknown cause. So the zero of these shifts is unsure by about that much, and those from the blank were mostly more negative than the measured ones.", "threshold_shift_of_all_cells_V": {"mean": -0.425, "standard_error": 0.08, "cells": 123, "mean_from_the_stack_with_no_layer": -0.168}, "r2SCAN": {"vacuum_step_hafnia_less_silica_eV": -1.073, "slab_gap_eV": 2.301, "highest_filled_state_shares": {"O": 0.95, "Si": 0.0, "Hf": 0.04, "Pm": 0.0, "Sn": 0.0}, "lowest_empty_state_shares": {"O": 0.56, "Si": 0.04, "Hf": 0.02, "Pm": 0.01, "Sn": 0.38}, "threshold_shift_V": -0.349, "largest_force_left_eV_per_angstrom": 0.775, "dopants": {"Pm": {"effective_coordination_number": 5.37, "oxygen_bond_angstrom": 2.348, "share_of_its_oxygens_on_Si": 0.48, "share_of_its_oxygens_on_Hf": 0.58}, "Sn": {"effective_coordination_number": 3.94, "oxygen_bond_angstrom": 1.971, "share_of_its_oxygens_on_Si": 0.5, "share_of_its_oxygens_on_Hf": 0.38}}, "Si_O_Si_bridges": 39, "oxygens_on_one_Si": 18, "O_O_bonds": 0}, "structure_from_the_learned_potentials": {"cell_angstrom": [10.5, 10.5, 29.0], "elements": "O O Si O O O O O O Si Si O Si Si Si O O O Si O O O Si O O O Si Si O O Si O O O Si O Si O O Si O O O O O Si O Si O Si Si O O Si Si Si O O O O O Si O O O O Si Si O O O O Hf Hf O Hf O O Hf O Hf O O Hf Hf O Hf O Hf O O O O O O Hf O O O O O Hf O Hf O O Hf Hf O O Hf O O O O O O O O O Hf O O O O Hf O O Hf Hf Hf O O Hf O Hf Hf O O O O O Hf O O Pm O O Pm Pm O O O O Sn Pm O O Sn Pm O O O O Pm", "tags": "100001000111110101000100000111101001000111011101100111001001000100101010111212121111222121222211111122111121212122212122121122121111222222221122111111111111111111111", "positions_angstrom": [[8.104, 3.933, 10.693], [2.27, 1.735, 8.218], [4.449, 5.534, 6.021], [8.019, 7.15, 5.028], [8.524, 3.012, 6.253], [2.444, 4.449, 9.904], [5.318, 6.712, 5.28], [0.569, 9.319, 8.468], [6.514, 10.289, 7.518], [2.8, 0.757, 9.42], [10.124, 9.958, 15.231], [5.846, 8.667, 9.588], [10.393, 4.772, 15.408], [2.851, 7.168, 11.882], [6.81, 8.898, 8.336], [3.495, 1.734, 16.222], [5.598, 1.404, 5.655], [8.351, 9.033, 8.988], [6.651, 0.181, 5.92], [6.735, 7.722, 7.226], [9.37, 0.597, 7.672], [4.781, 2.793, 18.751], [8.494, 4.187, 7.365], [1.124, 5.967, 8.144], [9.398, 8.479, 6.719], [2.342, 7.92, 6.997], [1.857, 1.486, 6.63], [9.586, 3.781, 10.026], [3.923, 1.464, 10.263], [5.415, 5.432, 18.179], [0.517, 1.263, 11.361], [7.057, 4.287, 8.066], [3.047, 6.348, 15.168], [2.818, 5.676, 5.927], [5.484, 4.293, 8.41], [6.256, 1.564, 16.536], [4.62, 2.615, 6.153], [8.17, 0.663, 5.484], [8.886, 5.684, 6.949], [5.714, 8.582, 11.23], [1.859, 6.954, 10.585], [5.505, 4.138, 10.042], [1.88, 10.378, 6.399], [4.339, 7.71, 11.506], [1.522, 0.454, 10.382], [1.388, 5.607, 9.722], [4.791, 5.529, 7.616], [2.552, 5.203, 14.132], [5.494, 10.065, 11.856], [1.972, 9.331, 7.632], [1.638, 6.504, 6.677], [10.265, 2.458, 10.566], [4.29, 1.665, 13.206], [6.612, 3.658, 11.26], [9.27, 1.555, 6.349], [6.573, 7.714, 5.606], [10.406, 5.167, 10.33], [0.367, 1.914, 6.072], [4.869, 4.063, 5.421], [6.374, 2.061, 11.583], [4.868, 2.918, 7.755], [9.285, 6.987, 6.067], [3.149, 9.836, 8.624], [6.077, 4.445, 12.536], [9.59, 3.572, 8.393], [6.321, 9.27, 5.134], [5.663, 0.968, 12.62], [9.541, 9.507, 7.975], [2.09, 8.066, 12.989], [3.066, 2.214, 5.833], [0.929, 4.947, 14.111], [0.346, 6.641, 5.675], [5.142, 4.393, 19.864], [8.509, 4.367, 19.803], [10.188, 0.368, 20.307], [3.198, 0.672, 22.435], [6.64, 0.445, 20.322], [8.448, 9.764, 21.956], [4.967, 9.462, 19.793], [6.697, 7.359, 23.969], [3.248, 1.535, 18.282], [1.215, 9.947, 14.69], [10.463, 8.476, 19.453], [6.606, 1.723, 18.645], [10.198, 5.92, 22.446], [3.194, 4.546, 23.92], [8.451, 3.255, 23.542], [1.593, 0.338, 18.148], [4.949, 8.507, 23.54], [6.747, 8.419, 20.119], [1.449, 7.036, 22.154], [4.946, 1.791, 22.149], [4.948, 7.038, 22.151], [3.196, 9.796, 23.903], [8.413, 5.646, 18.207], [8.529, 9.568, 19.742], [5.015, 0.24, 18.252], [2.065, 3.059, 18.698], [7.986, 3.173, 17.893], [1.184, 6.006, 18.402], [10.196, 7.358, 23.969], [3.198, 5.919, 22.446], [10.135, 3.261, 19.624], [1.259, 4.584, 19.77], [8.192, 0.419, 18.289], [10.083, 5.655, 20.435], [6.697, 5.922, 22.443], [5.1, 2.311, 15.116], [10.202, 2.106, 23.962], [6.904, 6.568, 16.161], [8.448, 8.51, 23.541], [3.248, 0.533, 20.27], [8.453, 4.514, 21.963], [1.452, 1.79, 22.144], [1.443, 9.762, 21.956], [6.835, 3.184, 20.144], [6.7, 9.802, 23.912], [3.135, 8.47, 19.677], [4.953, 9.763, 21.957], [10.203, 4.548, 23.92], [1.488, 9.723, 19.822], [3.198, 2.102, 23.969], [6.736, 5.752, 20.333], [8.336, 8.219, 18.154], [4.944, 4.512, 21.963], [4.947, 3.255, 23.544], [1.783, 8.057, 16.833], [6.698, 4.549, 23.914], [7.552, 4.697, 16.503], [6.817, 6.992, 18.607], [10.314, 7.491, 17.593], [3.266, 5.345, 20.199], [8.446, 7.039, 22.152], [10.2, 0.671, 22.436], [6.698, 2.109, 23.965], [1.448, 8.506, 23.54], [6.698, 0.673, 22.437], [3.2, 7.356, 23.972], [10.197, 9.8, 23.911], [8.449, 1.79, 22.149], [5.284, 8.205, 18.036], [9.97, 1.057, 15.468], [1.451, 3.255, 23.542], [1.448, 4.511, 21.961], [1.424, 2.052, 12.452], [3.451, 3.262, 11.549], [10.233, 6.224, 16.064], [9.117, 9.203, 14.202], [6.237, 9.658, 16.16], [10.143, 1.773, 17.836], [9.933, 0.191, 11.857], [0.522, 3.527, 16.233], [7.083, 8.006, 11.842], [10.002, 9.233, 16.638], [5.837, 5.951, 14.176], [1.577, 1.931, 14.74], [8.85, 4.363, 15.054], [3.288, 3.782, 14.299], [2.496, 8.414, 14.984], [3.34, 6.747, 17.917], [6.363, 0.85, 14.09], [4.321, 9.07, 15.261], [3.002, 5.671, 12.59], [5.933, 4.133, 15.373], [9.292, 8.643, 12.1]]}, "structure_after_r2SCAN": {"cell_angstrom": [10.5, 10.5, 29.0], "elements": "O O Si O O O O O O Si Si O Si Si Si O O O Si O O O Si O O O Si Si O O Si O O O Si O Si O O Si O O O O O Si O Si O Si Si O O Si Si Si O O O O O Si O O O O Si Si O O O O Hf Hf O Hf O O Hf O Hf O O Hf Hf O Hf O Hf O O O O O O Hf O O O O O Hf O Hf O O Hf Hf O O Hf O O O O O O O O O Hf O O O O Hf O O Hf Hf Hf O O Hf O Hf Hf O O O O O Hf O O Pm O O Pm Pm O O O O Sn Pm O O Sn Pm O O O O Pm", "tags": "100001000111110101000100000111101001000111011101100111001001000100101010111212121111222121222211111122111121212122212122121122121111222222221122111111111111111111111", "positions_angstrom": [[8.132, 4.045, 10.668], [2.27, 1.735, 8.218], [4.449, 5.534, 6.021], [8.019, 7.15, 5.028], [8.524, 3.012, 6.253], [2.452, 4.328, 9.853], [5.318, 6.712, 5.28], [0.569, 9.319, 8.468], [6.514, 10.289, 7.518], [2.818, 0.756, 9.397], [10.466, 9.964, 15.169], [5.892, 8.529, 9.58], [10.904, 4.618, 15.199], [3.018, 7.082, 11.742], [6.81, 8.898, 8.336], [3.834, 1.714, 16.015], [5.598, 1.404, 5.655], [8.348, 9.047, 8.992], [6.651, 0.181, 5.92], [6.735, 7.722, 7.226], [9.37, 0.597, 7.672], [5.182, 2.844, 18.411], [8.494, 4.187, 7.365], [1.124, 5.967, 8.144], [9.398, 8.479, 6.719], [2.342, 7.92, 6.997], [1.857, 1.486, 6.63], [9.62, 3.819, 10.013], [4.002, 1.431, 10.188], [5.703, 5.574, 17.901], [0.559, 1.344, 11.375], [7.057, 4.287, 8.066], [4.154, 6.234, 14.67], [2.818, 5.676, 5.927], [5.484, 4.293, 8.41], [6.633, 1.532, 16.25], [4.62, 2.615, 6.153], [8.17, 0.663, 5.484], [8.886, 5.684, 6.949], [5.819, 8.624, 11.202], [2.046, 6.894, 10.46], [5.482, 4.271, 10.052], [1.88, 10.378, 6.399], [4.448, 7.813, 11.556], [1.557, 0.519, 10.401], [1.46, 5.542, 9.675], [4.791, 5.529, 7.616], [3.129, 5.17, 13.898], [5.72, 10.205, 11.543], [1.972, 9.331, 7.632], [1.638, 6.504, 6.677], [10.222, 2.479, 10.592], [4.268, 1.451, 13.147], [6.634, 3.914, 11.214], [9.27, 1.555, 6.349], [6.573, 7.714, 5.606], [10.48, 5.171, 10.331], [0.367, 1.914, 6.072], [4.869, 4.063, 5.421], [6.202, 2.409, 11.692], [4.868, 2.918, 7.755], [9.285, 6.987, 6.067], [3.149, 9.836, 8.624], [6.29, 4.973, 12.397], [9.59, 3.572, 8.393], [6.321, 9.27, 5.134], [5.683, 1.004, 12.468], [9.541, 9.507, 7.975], [2.225, 7.819, 12.938], [3.066, 2.214, 5.833], [1.542, 5.227, 14.166], [0.346, 6.641, 5.675], [5.513, 4.435, 19.548], [8.892, 4.436, 19.523], [10.582, 0.404, 19.947], [3.584, 0.716, 22.124], [7.033, 0.487, 19.987], [8.834, 9.808, 21.646], [5.359, 9.539, 19.517], [7.082, 7.403, 23.659], [3.637, 1.551, 18.069], [1.471, 9.952, 14.372], [10.839, 8.463, 19.176], [7.032, 1.77, 18.314], [10.583, 5.964, 22.136], [3.58, 4.59, 23.609], [8.837, 3.299, 23.232], [1.997, 0.315, 17.852], [5.335, 8.551, 23.23], [7.116, 8.462, 19.857], [1.835, 7.08, 21.843], [5.332, 1.835, 21.839], [5.334, 7.082, 21.841], [3.582, 9.84, 23.592], [8.658, 5.71, 17.902], [8.912, 9.614, 19.44], [5.426, 0.279, 17.956], [2.424, 3.016, 18.541], [8.474, 3.195, 17.466], [1.592, 5.996, 18.116], [10.582, 7.402, 23.658], [3.584, 5.963, 22.136], [10.494, 3.319, 19.362], [1.641, 4.597, 19.516], [8.63, 0.456, 17.984], [10.448, 5.732, 20.088], [7.083, 5.966, 22.133], [5.409, 2.272, 14.92], [10.588, 2.15, 23.652], [7.336, 6.561, 15.374], [8.834, 8.554, 23.23], [3.65, 0.536, 19.963], [8.839, 4.558, 21.653], [1.838, 1.834, 21.834], [1.829, 9.806, 21.645], [7.244, 3.237, 19.762], [7.086, 9.846, 23.602], [3.522, 8.51, 19.342], [5.339, 9.807, 21.646], [10.588, 4.592, 23.61], [1.853, 9.738, 19.542], [3.584, 2.146, 23.659], [7.099, 5.778, 20.041], [8.671, 8.242, 17.823], [5.329, 4.556, 21.653], [5.333, 3.299, 23.234], [2.226, 7.58, 16.259], [7.084, 4.593, 23.604], [8.292, 4.686, 16.117], [7.145, 7.057, 18.407], [10.65, 7.372, 17.417], [3.647, 5.397, 19.865], [8.832, 7.083, 21.841], [10.586, 0.715, 22.126], [7.084, 2.152, 23.655], [1.834, 8.55, 23.23], [7.084, 0.717, 22.127], [3.586, 7.4, 23.662], [10.583, 9.844, 23.601], [8.835, 1.834, 21.839], [5.689, 8.268, 17.683], [10.415, 1.04, 15.471], [1.836, 3.298, 23.232], [1.834, 4.554, 21.65], [1.525, 2.195, 12.389], [3.489, 3.156, 11.433], [10.282, 5.857, 16.049], [9.189, 9.325, 14.355], [6.565, 9.733, 15.955], [10.605, 1.765, 17.716], [10.01, 0.287, 11.964], [1.077, 3.41, 16.003], [7.117, 8.068, 11.974], [10.671, 9.07, 16.474], [6.09, 5.753, 14.173], [1.989, 1.788, 14.573], [9.464, 4.126, 14.602], [3.747, 3.705, 14.053], [2.869, 8.547, 14.687], [3.724, 6.831, 17.814], [6.549, 0.86, 13.832], [4.677, 9.188, 14.903], [3.323, 5.548, 12.302], [6.469, 4.044, 15.152], [9.244, 8.828, 12.257]]}, "notes_on_the_results": {"known_limit": "Where our DFT code holds a lanthanide's 4f shell in the core, it uses pslibrary's PAW files with an added f projector. That projector was set by agreement with VASP, so a repeat in VASP isn't wholly independent. "}, "run_times": ["melt and quench of 2 cells with the learned potential PET-MAD, 64 runs (165 atoms): 2,199 to 6,314 s each on 4 vCPUs (AMD EPYC, Intel Xeon).", "r²SCAN relaxation in our DFT code, 126 runs (165 atoms): 157 to 1,215 s each on 16 vCPUs (AMD EPYC, Intel Xeon).", "HSE06 single point in our DFT code, 4 runs (165 atoms): 413 to 1,012 s each on 16 vCPUs (AMD EPYC, Intel Xeon)."]}